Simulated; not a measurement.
{"formula": "Pb2WO5", "space_group": "C2/m", "property": "large polarons", "method": {"name": "r²SCAN, by Fröhlich's model and Feynman's solution of it, from the band masses, the Born charges and the vibrations at Γ", "program": "dft", "known_error": "In our tests on six simple semiconductors and halides, the electrons' coupling lay within 20% of the value that follows from measurements in five (listed by Devreese, arXiv:cond-mat/0004497) and was half of it in CuCl (whose measured phonon we took from memory), and holes, edges of d or f bands and compounds of Pb, Bi or Po weren't tested."}, "notes": ["Spin–orbit coupling is left out. Where an edge is made of the levels of Pb or W, other than s levels, it can change that carrier's mass severalfold, and the other values change with the mass.", "Masses are in electron masses, at the polar phonons' energy from each band edge, and α is the Fröhlich coupling. The model leaves out short-range forces, which can trap a carrier whatever its α.", "Here k is in the reciprocal vectors of the cell that is given.", "The remaining notes are on the crystal's structure and ground state.", "In a wide-gap oxide of Ti, V, Nb, Ta, Mo or W, the gap in r²SCAN is typically 0 to 15% below the measured edge of absorption, by our tests.", "With spin–orbit coupling a gap in r²SCAN is usually too narrow, so it needn't be nearer the real one than the gap without."], "values": {"electron_frohlich_coupling": 4.28, "electron_polaron_binding_meV": 146, "electron_polaron_mass_m_e": 3.1, "hole_frohlich_coupling": 7.14, "hole_polaron_binding_meV": null, "hole_polaron_mass_m_e": null, "mean_longitudinal_polar_phonon_meV": 32}, "structure": {"cell": {"a": 14.28, "b": 5.835, "c": 7.381, "beta": 113.32}, "sites": [["Pb", "4i", 0.0111, 0, 0.253], ["Pb", "4i", 0.3649, 0, 0.8864], ["W", "4i", 0.3315, 0, 0.3396], ["O", "4g", 0, 0.2471, 0], ["O", "4i", 0.2008, 0, 0.304], ["O", "4i", 0.411, 0, 0.599], ["O", "8j", 0.1446, 0.2568, 0.7801]], "relaxed_in": "r²SCAN", "starting_structure": "a calculated one from the Materials Project"}, "ground_state": {"method": "r²SCAN", "program": "dft", "energy_above_hull_meV_per_atom": 5, "magnetic_order": "none"}, "notes_on_the_results": {"notes": ["ε∞ is 4.20 and ε₀ is 18.0, and 1/ε∞ − 1/ε₀, as a mean over directions, is 0.181. The longitudinal polar modes that screen most lie between 10 and 108 meV. One mean stands for them only roughly.", "Electrons, at the zone-boundary point k = (1, 0, −0.5): the conductivity mass is 0.94, and α uses ⟨√m⟩² = 1.1. Summed over the polar modes, α is 4.28, and with a mean phonon of 32 meV the length √(ħ/2mω) is 10.4 Å. The polaron is bound by 146 meV, and its mass is 3.1. With the band's anisotropy, the coupling adds to the polaron's mass, to first order, as α = 4.88 would in a round band. By direction and band, the masses run from about 0.65 to 3.0 or more, so one mass stands for them only roughly.", "Holes, at a point near k = (0.1, 0.48, 0): the conductivity mass is 2.1, and α uses ⟨√m⟩² = 3.0. Summed over the polar modes, α is 7.14, and with a mean phonon of 32 meV the length √(ħ/2mω) is 6.3 Å. The polaron is bound by 266 meV, and its mass is 130. With the band's anisotropy, the coupling adds to the polaron's mass, to first order, as α = 10.08 would in a round band. By direction and band, the masses run from about 1.3 to 120 or more, so one mass stands for them only roughly. The polaron's binding and mass count as no value, since so strongly coupled a carrier may well trap itself and hop, which a large polaron's model doesn't describe.", "Each band within 0.12 eV of an edge is calculated out to 0.4 Å⁻¹ from it, and interpolated smoothly between the calculated directions. The conductivity mass is from the carriers' mean squared speed in those bands, by Boltzmann's weights. Their kT is set to two fifths of the phonons' energy, so that a parabolic band's current would be carried at that energy.", "For the coupling and the range of masses, a band is taken as a parabola in each direction, which understates α and the polaron's mass where it flattens further out. Where it doesn't reach the phonons' energy, the parabola is fitted where it comes nearest to that, and is rough. In the coupling, a split-off band counts by its Boltzmann factor at 300 K, or is left out if it's over 0.04 eV away and flat in some direction. A polaron's mass is the conductivity mass times the factor that Feynman's whole solution gives for the ellipsoid that best fits its band."]}, "run_times": {"this_property": ["r²SCAN DFPT Γ-point phonons, permittivity and Born charges with their ground state (16 atoms, 36 k-points, further k-points of its own for the field's response): 46 s on 16 vCPUs (AMD EPYC).", "r²SCAN DFPT Γ-point phonons with their ground state (16 atoms, 135 k-points): 68 s on 16 vCPUs (AMD EPYC).", "r²SCAN single point with band energies, 2 runs (16 atoms, 36 k-points): 12 s (bands at 105 k-points) and 17 s (bands at 393 k-points) on 16 vCPUs (AMD EPYC).", "r²SCAN single point with band energies (16 atoms, 36 k-points, bands at 1 k-point): 7 s on 4 vCPUs (AMD EPYC).", "Together these used 39 vCPU-minutes."]}}